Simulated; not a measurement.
{"formula": "NbBrCl3", "space_group": "C2/m", "property": "relaxed structure and formation energy", "method": {"name": "r²SCAN+rVV10", "program": "dft", "known_error": "On crystals of molecules or chains in our tests, it missed measured formation enthalpies by 0.07 eV per atom and volumes by 3% on average. Its competing phases and elements may have used any of our builds. Put on one zero, their energies agreed within 0.13 meV per atom in nine of ten, but about one magnetic run in fifty ended in another state."}, "notes": ["A learned potential took the relaxation's first steps, and DFT finished it. No distortion of lower symmetry was looked for, except any that an order of spins or orbitals brings, so the crystal may be unstable against one.", "The hull is built from a list of measured and predicted phases of these elements, in the same method. Most of those were relaxed by a learned potential and then loosely by DFT, which in a few left the potential's cell as it was.", "In our tests the cohesive energies of 22 transition metals missed by 0.4 eV per atom on average, and a compound carries its elements' errors in proportion.", "A label such as Cl1 counts that element's sites, in the structure's order.", "The formation energy is relative to bcc Nb, solid Br₂ and Cl₂ molecules.", "Our list of phases has no other structure of this formula, so none was compared.", "The gap of a halide in r²SCAN+rVV10 is typically 25 to 35% too narrow, by our tests."], "values": {"formation_energy_eV_per_atom": -1.481, "energy_above_hull_meV_per_atom": 3, "cohesive_energy_eV_per_atom": 3.92, "band_gap_eV": 1.21, "gap_is_direct": false, "least_direct_gap_eV": 1.24, "density_g_per_cm3": 3.61, "volume_Å3_per_atom": 25.65, "magnetic_order": "none", "dimensions_of_bonding": 1, "is_polar": false, "nearest_neighbours_Å": {"Nb–Cl": 2.31, "Nb–Br": 2.56}, "neighbours": {"Nb": "4 Cl (2 at 2.31 and 2 at 2.54 Å), 2 Br at 2.56 Å and 1 Nb at 3.06 Å [NbCl₄Br₂ octahedron, angles 82 to 107°]", "Br": "2 Nb at 2.56 Å (73° apart)", "Cl1": "2 Nb at 2.54 Å (98° apart)", "Cl2": "1 Nb at 2.31 Å"}, "lowest_mixture_of_other_formulas": [{"formula": "NbCl4", "space_group": "C2/m", "share_of_atoms": 0.5, "formation_energy_eV_per_atom": -1.619, "structure_is_from": "the Materials Project"}, {"formula": "NbBr2Cl2", "space_group": "Immm", "share_of_atoms": 0.5, "formation_energy_eV_per_atom": -1.349, "structure_is_from": "OQMD"}], "energy_above_that_mixture_meV_per_atom": 3}, "structure": {"cell": {"a": 12.028, "b": 6.909, "c": 8.225, "beta": 131.37}, "sites": [["Nb", "4g", 0, 0.2215, 0], ["Br", "4i", 0.226, 0, 0.1912], ["Cl", "4i", 0.3172, 0, 0.8438], ["Cl", "8j", 0.0275, 0.2431, 0.3055]], "relaxed_in": "r²SCAN+rVV10", "before_relaxation": {"source": "a calculated one from the Open Quantum Materials Database", "space_group": "C2/m", "cell": {"a": 12.454, "b": 6.968, "c": 8.417, "beta": 130.9}, "sites": [["Nb", "4g", 0, 0.2219, 0], ["Br", "4i", 0.2186, 0, 0.1889], ["Cl", "4i", 0.324, 0, 0.8472], ["Cl", "8j", 0.0228, 0.2429, 0.2968]]}}, "notes_on_the_results": {"notes": ["Through its 2 Br and 4 Cl, Nb shares edges with 2 Nb.", "The strongest bonds, judged by their lengths, form chains, and the shortest contact between those is Br–Cl at 3.56 Å.", "No lower state came from starting with parallel or opposed spins.", "The band gap is indirect, from a point near k = (0.44, 0, −0.56) to Γ. The least direct gap lies at Γ. Here k is in the reciprocal axes of the conventional cell."]}, "run_times": {"relaxation_and_ground_state": ["The learned potential PET-MAD, first guess at the structure, which DFT may not use (10 atoms): 13 s on 4 vCPUs (Intel Xeon).", "r²SCAN+rVV10 single point, 3 runs (10 atoms): from 5 s (3×3×3 k-mesh, light settings) to 10 s (45 k-points, spin-polarised) on 4 vCPUs (AMD EPYC), summing to 23 s.", "r²SCAN+rVV10 relaxation, 2 runs (10 atoms): 5 s (144 k-points, 2 steps) and 8 s (45 k-points, 9 steps) on 16 vCPUs (AMD EPYC).", "r²SCAN+rVV10 single point with band energies (10 atoms, 45 k-points, bands at 69 k-points): 5 s on 16 vCPUs (AMD EPYC).", "r²SCAN+rVV10 single point with band energies (10 atoms, 45 k-points, bands at 16 k-points): 14 s on 4 vCPUs (Intel Xeon).", "Together these used 8.1 vCPU-minutes."]}}